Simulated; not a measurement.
{"formula": "In3AlF6", "space_group": "Fmmm", "property": "Seebeck coefficient against doping and temperature", "of": {"carriers": "holes"}, "method": {"name": "Boltzmann equation at a constant relaxation time, on HSE06's bands with spin–orbit coupling, as our own script fitted them to its levels and r²SCAN's", "program": "The DFT code and BoltzTraP2 26.3.1", "known_error": "In our only tests with gaps over 1 eV in r²SCAN, on three oxides and TiCoSb, whose gaps reach 2.2 eV, it fell short of all 14 measured coefficients, typically by a third."}, "notes": ["BoltzTraP2 interpolated the bands from 657 k-points that symmetry leaves distinct, and misses further points near the edges by about 1 meV.", "Each mass is that of one parabolic band with as many holes and the same conductivity or Seebeck coefficient.", "While one sign of carrier conducts, the coefficient depends on how the relaxation time changes with energy, and not on its length. The second set of values has scattering in proportion to the density of states, which in doped crystals missed measurements by more, nearly always falling short, and sometimes had the wrong sign.", "The highest power factor is sought among the dopings of 10¹⁷ to 10²¹ per cm³ that give the coefficient the carriers' own sign, and leave the Fermi level within 0.5 eV of the gap.", "Doping only moves the Fermi level in the static crystal's bands, which is crude at 10²¹ per cm³. Phonon drag and polarons are left out, and whether the crystal can be so doped or so heated isn't calculated.", "The remaining notes are on the crystal's structure and ground state.", "The gap of a halide in r²SCAN is typically 25 to 35% too narrow, by our tests."], "caution": "Some of these results are doubtful; see the notes after them.", "structure": {"cell": {"a": 7.367, "b": 8.866, "c": 10.456}, "sites": [["In", "4a", 0, 0, 0], ["In", "8f", 0.25, 0.25, 0.25], ["Al", "4b", 0, 0, 0.5], ["F", "8h", 0, 0.2957, 0], ["F", "16n", 0.1747, 0, 0.3771]], "relaxed_in": "r²SCAN", "starting_structure": "a calculated one from the Alexandria database"}, "values": {"net_doping_per_cm3": [1e+18, 1e+19, 1e+20, 1e+21], "seebeck_coefficient_microvolt_per_K": {"300 K": [548, 351, 164, 32], "600 K": [625, 427, 232, 70], "900 K": [672, 474, 277, 106]}, "seebeck_coefficient_with_scattering_by_density_of_states_microvolt_per_K": {"300 K": [497, 302, 134, -10], "600 K": [587, 390, 198, 12], "900 K": [627, 428, 232, 40]}, "seebeck_coefficient_by_axis_microvolt_per_K": {"a": {"300 K": [550, 353, 166, 26], "600 K": [624, 426, 230, 58], "900 K": [665, 466, 269, 88]}, "b": {"300 K": [545, 348, 161, 40], "600 K": [625, 427, 233, 83], "900 K": [678, 480, 285, 120]}, "c": {"300 K": [500, 303, 115, 186], "600 K": [674, 479, 312, 237], "900 K": [836, 639, 450, 256]}}, "conductivity_over_relaxation_time_1e18_per_ohm_m_s": {"300 K": [0.042, 0.42, 4.2, 35], "600 K": [0.04, 0.4, 4.0, 32], "900 K": [0.036, 0.36, 3.6, 29]}, "conductivity_over_relaxation_time_by_axis_1e18_per_ohm_m_s": {"a": {"300 K": [0.094, 0.94, 9.5, 77], "600 K": [0.091, 0.91, 9.0, 69], "900 K": [0.08, 0.8, 7.9, 59]}, "b": {"300 K": [0.031, 0.31, 3.0, 25], "600 K": [0.029, 0.29, 2.8, 24], "900 K": [0.026, 0.26, 2.6, 22]}, "c": {"300 K": [0.0019, 0.019, 0.15, 1.9], "600 K": [0.0015, 0.015, 0.15, 3.4], "900 K": [0.0024, 0.024, 0.25, 4.6]}}, "undoped_seebeck_coefficient_microvolt_per_K": {"900 K": -291}, "undoped_seebeck_coefficient_with_scattering_by_density_of_states_microvolt_per_K": {"900 K": -193}, "undoped_seebeck_coefficient_by_axis_microvolt_per_K": {"a": {"900 K": -368}, "b": {"900 K": 430}, "c": {"900 K": -851}}, "undoped_conductivity_over_relaxation_time_1e18_per_ohm_m_s": {"900 K": 0.00033}, "undoped_conductivity_over_relaxation_time_by_axis_1e18_per_ohm_m_s": {"a": {"900 K": 0.00079}, "b": {"900 K": 0.00013}, "c": {"900 K": 6e-05}}, "undoped_carriers_of_each_sign_per_cm3": {"900 K": 3400000000000000.0}, "fermi_level_below_the_valence_band_top_eV": {"300 K": [-0.1, -0.04, 0.04, 0.25], "600 K": [-0.25, -0.13, 0.0, 0.23], "900 K": [-0.43, -0.25, -0.06, 0.2]}, "conductivity_mass_in_electron_masses": {"300 K": [0.67, 0.67, 0.67, 0.81], "600 K": [0.7, 0.7, 0.71, 0.88], "900 K": [0.77, 0.78, 0.79, 0.99]}, "seebeck_mass_in_electron_masses": {"300 K": [1.5, 1.5, 1.5, 1.1], "600 K": [1.4, 1.4, 1.4, 1.2], "900 K": [1.3, 1.3, 1.3, 1.3]}, "highest_power_factor_over_relaxation_time_1e10_W_per_m_K2_s": {"300 K": 12, "600 K": 24, "900 K": 37}, "doping_at_that_power_factor_per_cm3": {"300 K": 1e+20, "600 K": 2e+20, "900 K": 4e+20}, "seebeck_coefficient_at_that_power_factor_microvolt_per_K": {"300 K": 150, "600 K": 163, "900 K": 166}, "gap_of_these_bands_eV": 1.75}, "ground_state": {"method": "r²SCAN", "program": "dft", "energy_above_hull_meV_per_atom": 110, "magnetic_order": "none"}, "notes_on_the_results": {"notes": ["The bands are r²SCAN's, corrected by a fit to HSE06's own levels at 49 k-points. Near the edges the fit misses a point that is left out of it by about 1 meV, on average.", "The bands have a gap of 1.75 eV, against a gap of 1.28 eV in r²SCAN with spin–orbit coupling.", "Within 0.3 eV of their top, the valence bands have maxima at Γ (one valley) and at a point near k = (0.36, 0, 0) (2 valleys, 0.25 eV lower). Here k is in the reciprocal axes of the conventional cell. Valleys with a barrier of under 15 meV between them count as one.", "The undoped values hang on the gap, and the coefficient above all on the assumption that electrons and holes have the same relaxation time. At 900 K they hold only for a perfect crystal, since a real one's defects can outnumber so few carriers. At 900 K the coefficient can be tens of μV/K off, since the sums count no state over 18 kT from the Fermi level. At 300 and 600 K the gap is too wide for the sums to give them.", "The values without an axis are for grains of all orientations side by side. It can conduct under 5% as well along c as it does at best, so the coefficient there is of little use."]}, "run_times": {"this_property": ["r²SCAN+SOC single point with band energies, 9 runs (10 atoms, 4×4×4 k-mesh): from 6 s (bands at 8 k-points) to 65 s (bands at 96 k-points) on 16 vCPUs, summing to 3.3 min.", "Gaussian-process model of a hybrid's correction to the bands, 3 runs: 2 s each on 4 vCPUs (Intel Xeon), summing to 6 s.", "HSE06+SOC single point with band energies, 2 runs (10 atoms, 3×3×3 k-mesh, light settings): 69 s (bands at 23 k-points) and 96 s (bands at 18 k-points) on 16 vCPUs (Intel Xeon).", "BoltzTraP2, band interpolation and Boltzmann transport (10 atoms, 4 bands, 657 irreducible k-points): 20 s on 4 vCPUs (Intel Xeon).", "BoltzTraP2, band interpolation and search for valleys (10 atoms, 4 bands, 657 irreducible k-points): 19 s on 4 vCPUs (Intel Xeon).", "Together these used 99 vCPU-minutes."]}}